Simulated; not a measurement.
{"fragment": "SiH3", "formula": "SiH3", "covered_by": "F*, 24 in the cell, or 17.7 a nm²", "face": "Mo₃Si(110)", "about": "Part of a network of reactions for the thermal atomic layer deposition of Mo3Si on itself. The slab was cut from the crystal at rev-vdW-DF2's lattice (a = 4.891 Å), and is 6.7 Å thick, with its lowest 44% of atoms held and Si outermost. In rev-vdW-DF2 it had the lowest surface energy of 15 endings of 5 low-index faces that aren't polar, each in its smallest cell, at chemical potentials midway between those of the film's equilibria with its two neighbouring solids. In rev-vdW-DF2's tests of this slab with Cl, CO and an adatom, a finer k-mesh than the energies' moved an energy of adsorption by up to 0.008 eV (0.5%), a wider cell (where the site was the same) by 0.005 eV (0.3%), and more held layers by 0.05 eV (3.1%), where the percentages are of those energies' mean size.", "method": "Plane-wave PAW DFT in our DFT code. rev-vdW-DF2 made the structures and vibrations, from starts that learned potentials proposed, and r²SCAN+rVV10, optB88-vdW and RPBE are single points on those structures. optB88-vdW is close kin to rev-vdW-DF2, so their agreement shows little. RPBE has no dispersion, so it binds large fragments too weakly, to the slab and to each other. A star marks what is adsorbed. Energies are electronic, with no zero-point energy unless they say so. PET-MAD ran with D3 dispersion. The slab is Mo48Si24, with its lowest 32 atoms held, in a cell of 1.35 nm² by 22.5 Å, with a dipole correction. Its k-mesh is 2×2 shifted for structures and 3×3 shifted for energies, which are extrapolated from a Gaussian smearing of 0.2 eV. Each energy had a search for lower electronic states. rev-vdW-DF2's also tested for a magnet, and the other methods have spin only where it found one. In a bond or a structure the slab's atoms are marked (s) and the layer's (l), and z is from the slab's highest atom under the layer alone. Atoms count as bonded within 1.22 times the sum of their covalent radii plus 0.1 Å, and hollows of different stacking aren't told apart. Wavenumbers are with the slab held still, so by the reduced mass the stretch of a bond to one of its atoms is too low, by up to about half where that atom is much the lighter. The layer is held still too, so the stretch of a heavy atom's bond to one of its light atoms can be several times too low. The layer's copies are spectators, and whatever the equation names is added to them. Every structure has that same count, which stay whole on the slab but are arranged anew, and its energy is taken against the layer alone, as its own search arranged it, which needn't be the lowest way. What is added can squeeze the spectators into the rest of a small cell, which can cost more than on a wide face at this coverage. Only a metal atom that is added, bare or in a complex, may bond to spectators, and not if one of its ligands is their like. Any other bond to one counts as another species, and so as another step. Whether such a layer would form, or last at a process's temperature, isn't tested here.", "the_layer_alone_in_rev-vdW-DF2": {"copies_by_their_bonds": {"F to 1 Mo and 1 Si": 16, "F to 1 Si": 8}, "it_rebuilds_the_face": "It moves atoms of the slab by up to about 0.9 Å."}, "known_errors": ["Against 9 binding energies of H, O and small molecules on Ru, Rh and Ir, derived from measurements, the mean absolute error was 0.33 eV (29% of the mean size) in rev-vdW-DF2, 0.49 (43%) in r²SCAN+rVV10, 0.33 (29%) in optB88-vdW and 0.29 (25%) in RPBE. In rev-vdW-DF2, all of them were too strong. RPBE's error is mostly that of NH₃ and two alkanes, which it binds too weakly or not at all. In rev-vdW-DF2, 7 differences between them of over 0.2 eV (0.61 on average) were 25% off, and 100% had the right sign. So rev-vdW-DF2 missed our pass mark (0.2 eV and 25%, with differences under 50% off and 85% right in sign). Trends between faces are barely tested. No measured case had a halogen, a precursor or a large ligand, or was on Mo or a compound.", "That check is of clean faces. Among spectators only two values were checked, water's binding among O on Ru and CO's barrier to burning among O on Rh (with 0.44 of a layer, against the measured 0.5), and the mean absolute error was 0.18 eV (20% of the mean size) in rev-vdW-DF2, 0.33 (37%) in r²SCAN+rVV10, 0.18 (21%) in optB88-vdW and 0.27 (30%) in RPBE. These are too few for a pass.", "A lower arrangement may exist. A fragment that is no step's reactant has seldom had such a start.", "Of 161 random states and tops on covered faces, a search twice as long from another seed found one lower by over 0.1 eV for 29 (18%), by 1.12 eV at most, and only a higher one for 25. It found one for 1 of the 2 that had none.", "In 14 random cases with no spin in the narrower cells, VASP's r²SCAN+rVV10 gave the saddles' heights over their two ends within 0.008 eV of this program's on average (1.0% of their mean size), and 0.04 eV at worst."], "search": "The learned potential PET-MAD relaxed 120 starts, and then 64 changes to the lowest. Some were set aside, as one of the slab's atoms left its site (59 starts); a spectator rose out of contact with the slab (35 starts); it bonded to a spectator (1 start). Another learned potential relaxed the lowest again. DFT relaxed 5 of the proposed structures.", "reaction": "SiH4(g) → SiH3* + 0.5 H2(g)", "its_energy_eV": {"covered": {"rev-vdW-DF2": 1.43, "r²SCAN+rVV10": 1.56, "optB88-vdW": 1.25, "RPBE": 2.03, "range": "0.78 eV, 50% of their mean size (0.31 eV without RPBE)", "signs": "agree"}, "clean": {"rev-vdW-DF2": -1.18, "r²SCAN+rVV10": -1.31, "optB88-vdW": -0.98, "RPBE": -0.67}}, "rise_from_the_clean_face_eV": {"rev-vdW-DF2": 2.61, "r²SCAN+rVV10": 2.87, "optB88-vdW": 2.23, "RPBE": 2.71, "range": "0.64 eV, 25% of their mean size (0.64 eV without RPBE)", "signs": "agree"}, "in_rev-vdW-DF2": {"bonded": "Si to 1 Si", "bonded_on_the_clean_face": "Si to 2 Mo and 2 Si; H to 1 Mo (×2)", "bonds_to_the_slab_Å": {"Si1–Si(s)": [2.4]}, "own_bonds_Å": {"Si1–H2": 1.48, "Si1–H3": 1.49, "Si1–H4": 1.49}, "bader_charge_e": 0.35, "bader_charges_e": {"Si1": 2.23, "H2": -0.62, "H3": -0.63, "H4": -0.62}, "work_function_eV": {"the_layer_alone": 6.38, "with_it": 6.0}, "wavenumbers_cm-1": "117 130 227 282 533 538 840 910 931 2167 2183 2213", "to_the_nearest_spectators_Å": ["Si1–F(l) 2.83", "Si1–F(l) 2.87", "Si1–F(l) 3.05"], "structure_Å": "Si1 0.00 0.00 2.63; H2 -0.95 -1.12 2.84; H3 -0.56 1.29 3.12; H4 1.31 -0.27 3.29; Si(s) 0.56 0.39 0.33; F(l) -2.29 0.75 1.14; F(l) 1.57 -1.94 1.21; F(l) 0.12 2.04 0.37"}, "notes_on_the_results": {"doubts": ["SiH3*, with the layer, moves an atom of the slab by about 1.32 Å, so it doesn't simply lie on the face as that was cut."]}, "run_times": ["a search for a fragment's layers with the learned potential PET-MAD (104 atoms): 5,550 s on 16 vCPUs (AMD EPYC).", "anneals by molecular dynamics, and relaxations with a learned potential, and not DFT (96 atoms): 98 s on one shared H100.", "relaxations with a learned potential, and not DFT, 2 runs (96 to 100 atoms): 2 to 6 s each on one shared H100.", "rev-vdW-DF2 relaxation of a slab in our DFT code, 10 runs (96 to 100 atoms): 97 to 322 s each on 16 vCPUs (AMD EPYC, Intel Xeon).", "rev-vdW-DF2 single point on a slab in our DFT code, with a search for lower electronic states, 3 runs (96 to 100 atoms): 34 to 389 s each on 16 vCPUs (AMD EPYC, Intel Xeon).", "a search for a fragment's poses with the learned potential PET-MAD (76 atoms): 140 s on 16 vCPUs (AMD EPYC).", "a search for a fragment's poses among spectators with the learned potential PET-MAD (100 atoms): 1,674 s on 16 vCPUs (AMD EPYC).", "r²SCAN+rVV10 single point on a slab in our DFT code, with a search for lower electronic states, 2 runs (96 to 100 atoms): 144 to 256 s each on 16 vCPUs (AMD EPYC).", "optB88-vdW single point on a slab in our DFT code, with a search for lower electronic states, 2 runs (96 to 100 atoms): 85 to 94 s each on 16 vCPUs (AMD EPYC, Intel Xeon).", "RPBE single point on a slab in our DFT code, with a search for lower electronic states, 2 runs (96 to 100 atoms): 43 to 71 s each on 16 vCPUs (AMD EPYC).", "rev-vdW-DF2 force constants of an adsorbate by finite differences in our DFT code (100 atoms): 411 s on 16 vCPUs (AMD EPYC)."]}